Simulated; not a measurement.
{"formula": "Ba2RhIr3Sb4", "space_group": "P-4m2", "property": "Mössbauer parameters", "of": {"nucleus": "121Sb"}, "method": {"name": "r²SCAN", "program": "dft", "known_error": "In our tests its isomer shifts missed 16 measured ones by 0.5 mm/s on average, and its quadrupole couplings missed 83 measured ones of various elements, three of them Sb's, by 10% in the median."}, "notes": ["The parameters are for atoms at rest. Velocities are for the γ ray of 37.13 keV. The coupling is eQVzz, for the ground level's tabulated quadrupole moment Q of −543 mb (Stone, IAEA, INDC(NDS)-0833, 2021). A site's number counts its element's sites in the structure's order.", "The hyperfine field rests on the calculated magnetic order, leaves out its orbital and dipolar parts, and isn't given as a value. At Sb in Pd₂MnSb it was 15% too large (Phys. Rev. C 13, OSTI 7362589).", "The isomer shift is against InSb, from the density at the nucleus by a straight line that is fitted to the measured shifts of 16 sites. In our tests that line put InSb itself at +0.47 mm/s, and not at zero. How well it ranks similar crystals hasn't been tested.", "Spin–orbit coupling is left out, which can move the gradients at and beside Ir and Sb. In our tests it moved some heavy elements' by next to nothing, and Bi's in Bi₂Se₃ by over half.", "The gradients are those of the magnetic state, whose order, uneven filling of the orbitals or slight distortion can give a site a gradient or an asymmetry that the structure's symmetry forbids.", "The remaining notes are on the crystal's structure and ground state.", "The magnetic orders were compared without spin–orbit coupling, which is strong on Rh, and can change which is lowest."], "caution": "The crystal's structure or ground state is in some doubt; see the notes after the results.", "values": {"sites": {"Sb1": {"isomer_shift_mm_per_s": 1.42, "quadrupole_coupling_mm_per_s": 6.88, "Vzz_1e21_V_per_m2": -15.7, "asymmetry": 0, "Vzz_axis": "along c", "contact_hyperfine_field_T": null}, "Sb2": {"isomer_shift_mm_per_s": 1.46, "quadrupole_coupling_mm_per_s": 6.99, "Vzz_1e21_V_per_m2": -15.9, "asymmetry": 0, "Vzz_axis": "along c", "contact_hyperfine_field_T": null}, "Sb3": {"isomer_shift_mm_per_s": 1.58, "quadrupole_coupling_mm_per_s": 1.23, "Vzz_1e21_V_per_m2": -2.8, "asymmetry": 0.29, "Vzz_axis": "along c (towards a neighbouring Ir)", "contact_hyperfine_field_T": null}}, "mean_isomer_shift_mm_per_s": 1.51}, "structure": {"cell": {"a": 4.679, "c": 10.577}, "sites": [["Ba", "2g", 0, 0.5, 0.2505], ["Rh", "1a", 0, 0, 0], ["Ir", "1b", 0.5, 0.5, 0], ["Ir", "2g", 0, 0.5, 0.6192], ["Sb", "1c", 0.5, 0.5, 0.5], ["Sb", "1d", 0, 0, 0.5], ["Sb", "2g", 0, 0.5, 0.8738]], "relaxed_in": "r²SCAN", "starting_structure": "a calculated one from the Alexandria database"}, "ground_state": {"method": "r²SCAN", "program": "dft", "energy_above_hull_meV_per_atom": 32, "magnetic_order": "ferromagnetic", "kind_of_order_is_decided_in_this_method": false}, "notes_on_the_results": {"notes": ["At Sb1 the calculation gives a contact hyperfine field of −0.6 T, counted as positive along the crystal's net spin moment.", "At Sb2 the calculation gives a contact hyperfine field of −1.3 T, counted as positive along the crystal's net spin moment.", "At Sb3 the calculation gives a contact hyperfine field of +5.6 T, counted as positive along the crystal's net spin moment.", "By Löwdin's projections, Sb1's valence shell holds 1.52 s and 3.27 p electrons, of which the p orbital along the axis of Vzz holds 1.21 electrons, and the two across it 1.03 each on average; Sb2's valence shell holds 1.52 s and 3.27 p electrons, of which the p orbital along the axis of Vzz holds 1.21 electrons, and the two across it 1.03 each on average; Sb3's valence shell holds 1.52 s and 3.34 p electrons, of which the p orbital along the axis of Vzz holds 1.13 electrons, and the two across it 1.10 each on average. These counts move charge from anions to cations, so they compare only between sites with like neighbours, and to about 0.03 electron. In our tests an imbalance of under 0.2 electron followed the gradient poorly. In a few test crystals an s electron was worth about −19 mm/s of shift, and a p electron +1.", "The remaining notes are on the crystal's structure and ground state.", "The magnetic order is undecided, since the lowest states are too close to rank with confidence. DFT often gives a metal weak moments that the real one lacks, so this one's may not be real."]}, "run_times": {"this_property": ["r²SCAN single point with electric field gradients, 2 runs (10 atoms, spin-polarised): 65 s (784 k-points) and 82 s (1,690 k-points) on 16 vCPUs (AMD EPYC).", "r²SCAN single point (10 atoms, 512 k-points, spin-polarised): 68 s on 16 vCPUs (AMD EPYC).", "Together these used 57 vCPU-minutes."]}}